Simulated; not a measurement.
{"formula": "K2LiVO4", "space_group": "C2/m", "property": "Seebeck coefficient against doping and temperature", "of": {"carriers": "electrons"}, "method": {"name": "Boltzmann equation at a constant relaxation time, on r²SCAN's bands with spin–orbit coupling", "program": "The DFT code and BoltzTraP2 26.3.1", "known_error": "In our only tests with gaps over 1 eV in r²SCAN, on three oxides and TiCoSb, whose gaps reach 2.2 eV, it fell short of all 14 measured coefficients, typically by a third."}, "notes": ["BoltzTraP2 interpolated the bands from 48 k-points that symmetry leaves distinct, and misses further points near the edges by about 2 meV.", "Each mass is that of one parabolic band with as many electrons and the same conductivity or Seebeck coefficient.", "The values without an axis are for grains of all orientations side by side. In so low a symmetry the axes are the conductivity's principal ones, which are found anew at each doping and temperature.", "While one sign of carrier conducts, the coefficient depends on how the relaxation time changes with energy, and not on its length. The second set of values has scattering in proportion to the density of states, which in doped crystals missed measurements by more, nearly always falling short, and sometimes had the wrong sign.", "Doping only moves the Fermi level in the static crystal's bands, which is crude at 10²¹ per cm³. Phonon drag and polarons are left out, and whether the crystal can be so doped or so heated isn't calculated.", "The remaining notes are on the crystal's structure and ground state.", "In a chromate or an alkali metal's vanadate, the gap in r²SCAN can be too wide, as four were by 15 to 23% in our tests."], "caution": "Some of these results are doubtful; see the notes after them.", "structure": {"cell": {"a": 8.368, "b": 7.68, "c": 7.479, "beta": 90.34}, "sites": [["K", "4g", 0, 0.2154, 0], ["K", "4i", 0.299, 0, 0.3245], ["Li", "4h", 0, 0.1765, 0.5], ["V", "4i", 0.2875, 0, 0.7444], ["O", "4i", 0.0975, 0, 0.6567], ["O", "4i", 0.279, 0, 0.9728], ["O", "8j", 0.1123, 0.3193, 0.3282]], "relaxed_in": "r²SCAN", "starting_structure": "a measured one from the Crystallography Open Database"}, "values": {"net_doping_per_cm3": [1e+18, 1e+19, 1e+20, 1e+21], "seebeck_coefficient_microvolt_per_K": {"300 K": [-767, -568, -370, -175], "600 K": [-832, -634, -435, -238], "900 K": [-863, -664, -466, -267]}, "seebeck_coefficient_with_scattering_by_density_of_states_microvolt_per_K": {"300 K": [-714, -516, -318, -125], "600 K": [-798, -599, -401, -204], "900 K": [-842, -643, -445, -247]}, "seebeck_coefficient_by_axis_microvolt_per_K": {"best conducting": {"300 K": [-756, -558, -360, -164], "600 K": [-818, -619, -421, -222], "900 K": [-849, -651, -452, -253]}, "second": {"300 K": [-771, -572, -374, -178], "600 K": [-842, -643, -445, -248], "900 K": [-874, -676, -477, -279]}, "third": {"300 K": [-794, -596, -398, -201], "600 K": [-854, -656, -458, -260], "900 K": [-877, -679, -480, -281]}}, "conductivity_over_relaxation_time_1e18_per_ohm_m_s": {"300 K": [0.0026, 0.026, 0.26, 2.2], "600 K": [0.0013, 0.013, 0.13, 1.2], "900 K": [0.00084, 0.0084, 0.083, 0.79]}, "conductivity_over_relaxation_time_by_axis_1e18_per_ohm_m_s": {"best conducting": {"300 K": [0.0044, 0.044, 0.43, 3.7], "600 K": [0.002, 0.02, 0.2, 1.8], "900 K": [0.0012, 0.012, 0.12, 1.1]}, "second": {"300 K": [0.0019, 0.019, 0.19, 1.7], "600 K": [0.001, 0.01, 0.1, 0.93], "900 K": [0.00069, 0.0069, 0.069, 0.66]}, "third": {"300 K": [0.0014, 0.014, 0.14, 1.3], "600 K": [0.00086, 0.0086, 0.086, 0.81], "900 K": [0.00061, 0.0061, 0.061, 0.59]}}, "fermi_level_above_the_conduction_band_bottom_eV": {"300 K": [-0.18, -0.12, -0.06, 0.0], "600 K": [-0.42, -0.3, -0.18, -0.06], "900 K": [-0.68, -0.5, -0.32, -0.14]}, "conductivity_mass_in_electron_masses": {"300 K": [11, 11, 11, 13], "600 K": [22, 22, 22, 24], "900 K": [34, 34, 34, 36]}, "seebeck_mass_in_electron_masses": {"300 K": [8.3, 8.3, 8.2, 7.7], "600 K": [6.9, 6.9, 6.9, 6.6], "900 K": [5.8, 5.8, 5.8, 5.6]}, "highest_power_factor_over_relaxation_time_1e10_W_per_m_K2_s": {"300 K": 6.9, "600 K": 6.6, "900 K": 5.7}, "doping_at_that_power_factor_per_cm3": {"300 K": 9e+20, "600 K": 1e+21, "900 K": 1e+21}, "seebeck_coefficient_at_that_power_factor_microvolt_per_K": {"300 K": -188, "600 K": -238, "900 K": -267}, "gap_of_these_bands_eV": 4.39}, "ground_state": {"method": "r²SCAN", "program": "dft", "energy_above_hull_meV_per_atom": 0, "magnetic_order": "none"}, "notes_on_the_results": {"notes": ["The electrons are so heavy that they may hop rather than move in bands, which the calculation assumes.", "The bands have a gap of 4.39 eV, against a gap of 4.39 eV without spin–orbit coupling.", "Within 0.3 eV of their bottom, the conduction bands have minima at the zone-boundary point k = (1, 0, 0) (one valley), at Γ (one valley, 0.04 eV higher), at a point near k = (0.01, 0.24, 0) (2 valleys, 0.09 eV higher), at a point near k = (0.75, 0, 0.21) (2 valleys, 0.12 eV higher) and further off at other points. Here k is in the reciprocal axes of the conventional cell. Valleys with a barrier of under 15 meV between them count as one.", "The highest power factor is sought among the dopings of 10¹⁷ to 10²¹ per cm³ that give the coefficient the carriers' own sign, and leave the Fermi level within 0.5 eV of the gap. At 600 and 900 K it is still rising at one of those limits."]}, "run_times": {"this_property": ["r²SCAN+SOC single point with band energies, 2 runs (16 atoms, 36 k-points): 11 s (bands at 40 k-points) and 13 s (bands at 48 k-points) on 16 vCPUs (AMD EPYC).", "BoltzTraP2, band interpolation and Boltzmann transport (16 atoms, 15 bands, 48 irreducible k-points): 8 s on 4 vCPUs (AMD EPYC).", "BoltzTraP2, band interpolation and search for valleys (16 atoms, 15 bands, 48 irreducible k-points): 3 s on 4 vCPUs (AMD EPYC).", "Together these used 7.1 vCPU-minutes."]}}